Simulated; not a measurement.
{"formula": "Pb2ZrTiO6", "space_group": "Cm", "property": "quasiparticle band gap", "method": {"name": "G₀W₀ from r²SCAN with the DFT code's correction for the incomplete basis, without phonons or spin–orbit coupling, but for the values that name the coupling", "program": "The DFT code, with the basis correction from", "known_error": "In our tests on 28 compounds of Ti, V or Cr, G₀W₀ from r²SCAN with the basis correction and the self-energy's diagonal alone missed 9 measured band gaps by 0.3 eV on average (by 6% in the median) and by 0.9 at worst, and was too wide in 7 and too narrow in 2. It lay from 0.27 eV below to 2.61 eV above the 19 measured optical gaps, which excitons can lower, and differed from them by 32% in the median. Spin–orbit coupling was included in 24 of those tests."}, "notes": ["For the gap with spin–orbit coupling, each band edge is moved as the coupling moves it in r²SCAN.", "Excitons absorb light below this gap: by some tens of meV in a covalent semiconductor, by up to several tenths of an eV in an oxide, and by 1 to 4 eV where molecular ions or separate groups, such as NO₂⁻ or VO₄³⁻, hold them."], "caution": "The crystal's structure or ground state is in some doubt; see the notes after the results.", "structure": {"cell": {"a": 5.962, "b": 5.804, "c": 7.983, "beta": 90.44}, "sites": [["Pb", "2a", 0, 0, 0], ["Pb", "2a", 0.001, 0, 0.5207], ["Zr", "2a", 0.4454, 0, 0.2727], ["Ti", "2a", 0.4693, 0, 0.7731], ["O", "2a", 0.3984, 0, 0.0136], ["O", "2a", 0.4001, 0, 0.5399], ["O", "4b", 0.1559, 0.2506, 0.7797], ["O", "4b", 0.1641, 0.2363, 0.2844]], "relaxed_in": "r²SCAN", "starting_structure": "a calculated one from the Materials Project"}, "values": {"band_gap_eV": 4.27, "gap_type": "direct", "valence_top_at": "Γ", "conduction_bottom_at": "Γ", "least_direct_gap_eV": 4.27, "numerical_error_eV": 0.25, "quasiparticle_weight_at_valence_top": 0.77, "quasiparticle_weight_at_conduction_bottom": 0.78, "gap_between_the_same_states_in_r²SCAN_eV": 3.22, "gap_between_the_same_states_with_bare_exchange_eV": 11.9, "band_gap_with_spin_orbit_eV": 4.06, "least_direct_gap_with_spin_orbit_eV": 4.06}, "ground_state": {"method": "r²SCAN", "program": "dft", "energy_above_hull_meV_per_atom": 29, "band_gap_eV": 3.21, "band_gap_with_spin_orbit_eV": 3.0, "magnetic_order": "none"}, "notes_on_the_results": {"notes": ["On 50 k-points, with the screening and the empty bands cut off at 100 eV, G₀W₀'s gap is an unconverged 4.13 eV between the final edge states. Extrapolating the mesh, from 18 and 50 points, changes that by −0.01 eV. The DFT code's own correction for the incomplete basis, taken from two further runs on that finer mesh, one without it and one with it and with the program's own choice of bands and screening cutoff, changes it by +0.15 eV. The numerical error is about ±0.25 eV, mostly from the basis. The basis's share of that error isn't measured for this crystal, but is taken as 40% of the correction, and at least 0.25 eV.", "The compact d levels of Ti converge very slowly with the basis in GW, so where they form a band edge, the gap rests on the DFT code's correction for that basis, and may be off by a few tenths of an eV. Its accuracy isn't established for Ti, where the error may be larger.", "As is usual, this G₀W₀ takes only the self-energy's diagonal, and linearises the quasiparticle equation. The weights Z are from the runs without the basis correction.", "The DFT code gives the quasiparticle levels and their correction for the basis, and our own scripts extrapolate them in k-points and interpolate them onto a denser mesh of k-points.", "The remaining notes are on the crystal's structure and ground state.", "The crystal's relaxation began in space group P1 with 10 atoms in the primitive cell, and ended within 0.03 Å of the higher symmetry of space group Cm.", "Another structure of this formula, one from the Materials Project in space group P4mm, lies 8 meV per atom below the crystal."]}, "run_times": {"this_property": ["G₀W₀@r²SCAN quasiparticle energies with their ground state (10 atoms, 18 k-points, 358 bands, 100 eV screening cutoff): 32 s on 4 vCPUs (AMD EPYC).", "G₀W₀@r²SCAN quasiparticle energies with their ground state (10 atoms, 50 k-points, 358 bands, 100 eV screening cutoff): 39 s on 16 vCPUs (AMD EPYC).", "r²SCAN single point with band energies, 2 runs (10 atoms, 64 k-points): 9 s (bands at 2 k-points) and 15 s (bands at 32 k-points) on 4 vCPUs (AMD EPYC).", "G₀W₀@r²SCAN quasiparticle energies without the basis correction, with their ground state (10 atoms, 50 k-points, 358 bands, 100 eV screening cutoff): 6.8 min on 4 vCPUs (Intel Xeon).", "G₀W₀@r²SCAN quasiparticle energies with the basis correction, with their ground state (10 atoms, 50 k-points, 254 bands, 100 eV screening cutoff): 8.0 min on 4 vCPUs (Intel Xeon).", "r²SCAN+SOC single point with band energies (10 atoms, 64 k-points, with a search for the band edges over many further k-points): 13 s on 16 vCPUs (AMD EPYC).", "Together these used 77 vCPU-minutes."]}}